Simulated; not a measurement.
{"formula": "C6H10Br4FeN2", "space_group": "P2_1/m", "property": "electric field gradients and quadrupole couplings", "method": {"name": "r²SCAN+rVV10", "program": "dft", "known_error": "In our tests on 74 crystals, none a known magnet or with a U, 83 quadrupole couplings lay typically 10% from the measured ones, but small ones can be far off, and in four salts with nearly degenerate d orbitals Fe's Mössbauer splittings were mostly 1.6 to 3 times too large."}, "notes": ["The gradients are for atoms at rest. Vzz is the tensor's principal value of largest size. A coupling is the size of eQVzz/h, for the isotope's tabulated quadrupole moment Q (Stone, IAEA, INDC(NDS)-0833, 2021). A site's number counts its element's sites in the structure's order.", "The gradients are those of the magnetic state, whose order, uneven filling of the orbitals or slight distortion can give a site a gradient or an asymmetry that the structure's symmetry forbids. Where it makes a site's atoms differ, the largest is given. An NQR line leaves out the hyperfine field of that order, which would split it.", "Our tests had no ²H, and no ¹⁴N in a molecule. Where water or a CH₃, NH₃ or NH₄ group turns, a measured coupling is an average, and can be far smaller.", "The remaining notes are on the crystal's structure and ground state.", "Without a U, the gap in r²SCAN+rVV10 of a compound with moments on an open d shell can be several times too narrow.", "r²SCAN+rVV10 can choose the wrong magnetic order, or give one to a crystal that really has none."], "structure": {"cell": {"a": 6.499, "b": 13.964, "c": 6.681, "beta": 91.95}, "sites": [["N", "4f", 0.1449, 0.016, 0.1442], ["H", "4f", 0.0448, 0.1744, 0.3486], ["H", "4f", 0.2259, 0.6545, 0.6736], ["H", "4f", 0.0658, 0.5785, 0.5243], ["H", "4f", 0.2553, 0.0272, 0.2533], ["H", "4f", 0.3384, 0.5751, 0.9875], ["Fe", "2e", 0.308, 0.25, 0.7955], ["C", "4f", 0.043, 0.5586, 0.8389], ["C", "4f", 0.0758, 0.6201, 0.6631], ["C", "4f", 0.1881, 0.5422, 0.9873], ["Br", "2e", 0.4257, 0.25, 0.1326], ["Br", "2e", 0.9479, 0.25, 0.8033], ["Br", "4f", 0.4203, 0.1086, 0.6323]], "relaxed_in": "r²SCAN+rVV10", "starting_structure": "a measured one from the Crystallography Open Database"}, "values": {"sites": {"N": {"Vzz_1e21_V_per_m2": -4.83, "asymmetry": 0.24, "isotope": "14N", "quadrupole_coupling_size_MHz": 2.39, "highest_NQR_line_MHz": 1.94}, "H1": {"Vzz_1e21_V_per_m2": 2.77, "asymmetry": 0.04, "isotope": "2H", "quadrupole_coupling_size_MHz": 0.191, "highest_NQR_line_MHz": 0.145}, "H2": {"Vzz_1e21_V_per_m2": 2.78, "asymmetry": 0.05, "isotope": "2H", "quadrupole_coupling_size_MHz": 0.192, "highest_NQR_line_MHz": 0.146}, "H3": {"Vzz_1e21_V_per_m2": 2.8, "asymmetry": 0.04, "isotope": "2H", "quadrupole_coupling_size_MHz": 0.194, "highest_NQR_line_MHz": 0.147}, "H4": {"Vzz_1e21_V_per_m2": 3.34, "asymmetry": 0.16, "isotope": "2H", "quadrupole_coupling_size_MHz": 0.231, "highest_NQR_line_MHz": 0.182}, "H5": {"Vzz_1e21_V_per_m2": 2.82, "asymmetry": 0.1, "isotope": "2H", "quadrupole_coupling_size_MHz": 0.195, "highest_NQR_line_MHz": 0.151}, "Fe": {"Vzz_1e21_V_per_m2": 4.42, "asymmetry": 0.09}, "C1": {"Vzz_1e21_V_per_m2": -2.99, "asymmetry": 0.41}, "C2": {"Vzz_1e21_V_per_m2": 1.3, "asymmetry": 0.53}, "C3": {"Vzz_1e21_V_per_m2": -2.74, "asymmetry": 0.19}, "Br1": {"Vzz_1e21_V_per_m2": 16.9, "asymmetry": 0.29, "Vzz_axis": "towards a neighbouring Fe", "isotope": "79Br", "quadrupole_coupling_size_MHz": 126, "highest_NQR_line_MHz": 63.8}, "Br2": {"Vzz_1e21_V_per_m2": 17.3, "asymmetry": 0.2, "Vzz_axis": "along a (towards a neighbouring Fe)", "isotope": "79Br", "quadrupole_coupling_size_MHz": 129, "highest_NQR_line_MHz": 65.0}, "Br3": {"Vzz_1e21_V_per_m2": 19.3, "asymmetry": 0.14, "Vzz_axis": "towards a neighbouring Fe", "isotope": "79Br", "quadrupole_coupling_size_MHz": 144, "highest_NQR_line_MHz": 72.2}}}, "ground_state": {"method": "r²SCAN+rVV10", "program": "dft", "energy_above_hull_meV_per_atom": 163, "magnetic_order": "antiferromagnetic"}, "notes_on_the_results": {"notes": ["By Löwdin's projections, Br1's p orbital along the axis of Vzz holds 1.74 electrons, and the two across it 1.90 each on average; Br2's p orbital along the axis of Vzz holds 1.74 electrons, and the two across it 1.89 each on average; Br3's p orbital along the axis of Vzz holds 1.75 electrons, and the two across it 1.91 each on average. These counts move charge from anions to cations, so they compare only between sites with like neighbours, and to about 0.03 electron. In our tests an imbalance of under 0.2 electron followed the gradient poorly.", "The remaining notes are on the crystal's structure and ground state.", "Its volume ends 8% smaller than in the measured structure from which it began. The calculation leaves out thermal and zero-point expansion."]}, "run_times": {"this_property": ["r²SCAN+rVV10 single point with electric field gradients (92 atoms, 84 k-points, spin-polarised): 3.1 min on 16 vCPUs (AMD EPYC).", "r²SCAN+rVV10 single point (92 atoms, 84 k-points, spin-polarised): 4.5 min on 16 vCPUs (AMD EPYC).", "Together these used 2.0 vCPU-hours."]}}